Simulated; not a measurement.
{"material": "Pm-3m SrTl(111) on P-3m1 Sb₂Te(0001)", "family": "joints between two conductors", "design": {"substrate": "Sb2Te", "film": "SrTl", "fit": 1}, "method": "One abrupt interface between two stoichiometric slabs in vacuum, at 0 K, with the film strained to the substrate. Indices are on the axes of each space group's standard setting. Each crystal was relaxed beforehand in r²SCAN+rVV10 in VASP. The learned potential PET-MAD ranked its faces and endings, and with D3 chose the arrangement, and but for magnetic metals and some other magnets set the film's thinning and inner displacements and each slab's far face, which DFT holds as they are. r²SCAN+rVV10 in our DFT code (PAW, 480 eV, dipole correction) relaxed up to 6 Å on each side of the interface, and the same atoms of each slab alone, for up to three pairs of endings. The values are those of the pair with the highest work of separation less the cost of its two cuts, which is the potential's less what the bare slabs gain in DFT.", "check_against_measurements": {"summary": "The works were compared with published values for 30 pairs. The 6 pairs of solid elements, whose values rest on estimated surface energies, were 0.27 J/m² off (root mean square), but the 24 of a metal on a carbide, nitride or boride, mostly measured as liquid drops and then raised by 28% (the median by which the solid metals' calculated surface energies exceed their liquids' measured surface tensions), were 1.3 J/m² too high on average, and their differences hardly beat predicting none (1.15 against 1.26 J/m²). The work functions of 41 faces, nearly all of elements, were 0.31 eV off, and 0.11 eV too low on average. Works between other compounds, and the distance, are unchecked. About a fifth of the library was added after this comparison: most of its magnets, ordered alloys and semimetals, every crystal of over 24 atoms, and those with Pr, Nd or a noble gas.", "properties": {"work of separation": {"bar": "missed, with an error in a change of 1.18 J/m², against a bar of 0.45 and 1.44 for predicting no change", "least_change_taken_as_resolved": "1.45 J/m²"}, "contact potential": {"bar": "missed, with an error in a change of 0.41 eV, against a bar of 0.30 and 0.82 for predicting no change", "least_change_taken_as_resolved": "0.45 eV"}}}, "warnings": ["Nothing tests how far the two crystals would react in time, or whether this interface could be grown. Other faces, endings or oxygen contents can give very different values."], "caution": "Some of these results are doubtful; see the notes after them.", "substrate": {"formula": "Sb2Te", "space_group": "P-3m1", "lattice_lengths_A": [4.316, 4.316, 17.768], "face": "(0001)", "cells_in_the_ending": 1, "outer_planes_before_relaxing": "Te, Sb at 1.7 Å", "on_the_relaxed_bare_face": "each element's outermost atom lies at a depth of 0.0 Å for Te and 1.7 Å for Sb", "bare_work_function_eV": 4.4}, "film": {"formula": "SrTl", "space_group": "Pm-3m", "lattice_lengths_A": [4.033, 4.033, 4.033], "face": "(111)", "cells_in_the_ending": 1, "outer_planes_before_relaxing": "Sr, Tl at 1.2 Å, Sr at 2.3 Å", "on_the_relaxed_bare_face": "each element's outermost atom lies at a depth of 0.0 Å for Sr and 1.1 Å for Tl", "note": "The lattice lengths are the unstrained crystal's, and the bare levels the strained film's.", "bare_work_function_eV": 2.48}, "fit": "4 cells of SrTl(111) on 7 of Sb₂Te(0001), with [1-10] along [5-4-10], in 112.9 Å² and 103 atoms; the film is strained by +0.1% and +0.1% in the plane and +0.1% along its normal", "values": {"work_of_separation_J_per_m2": 1.4, "shortest_distance_across_A": 2.96, "contact_potential_eV": -1.92}, "standard_errors": {"contact_potential_eV": 0.06}, "definitions": {"work_of_separation_J_per_m2": "The energy to part the interface into two relaxed slabs, with the film still strained.", "shortest_distance_across_A": "The shortest distance between an atom of the substrate and one of the film.", "contact_potential_eV": "The film's work function less the substrate's, on the bare faces that join.", "standard_errors": "Rough allowances for tied endings, a field in a slab, charge in r²SCAN's bands or a semimetal's gap on the k-mesh. They aren't statistical, and leave out the method's own error."}, "search": ["the learned potential PET-MAD, with D3's dispersion, relaxed 64 placings of 4 pairs of endings, and has a work of separation of 1.41 J/m² for this one", "Sb₂Te ends, before relaxing and in one cell of its face, in Te, Sb at 1.7 Å", "SrTl ends, before relaxing and in one cell of its face, in Sr, Tl at 1.2 Å, Sr at 2.3 Å"], "other_endings": ["in the same DFT with SrTl ending in Tl, Sr at 1.2 Å, Tl at 2.3 Å, which ranks 0.32 J/m² behind: contact potential −1.47 eV and work of separation 1.08 J/m², with a bare work function of 2.94 eV for SrTl and Tl–Te nearest across (its joined cell's furthest atom, of Tl, moved 3.18 Å; less sure, for a rearranged joined cell, a rearranged bare slab, the start of a reaction or of mixing and a slab that may have changed form)", "in the same DFT with Sb₂Te ending in Sb, Sb at 1.5 Å, which ranks 0.48 J/m² behind: contact potential −1.87 eV and work of separation 0.91 J/m², with a bare work function of 4.35 eV for Sb₂Te and Tl–Sb nearest across (its joined cell's furthest atom, of Sb, moved 2.30 Å; less sure, for a rearranged joined cell)"], "bonding": "shortest distance across 2.96 Å (Tl–Te, the film's atom first); contacts within 1.17 times their covalent radii and 0.7 Å of both atoms' shortest: Tl–Te 0.9 per nm² at 2.96 Å, Sr–Te 16.8 per nm² at 3.17–3.43 Å, Sr–Sb 2.7 per nm² at 3.46–3.72 Å", "structure": {"cell_A": [[-2.158, 11.213, 0.0], [-8.631, -7.475, 0.0], [0.0, 0.0, 43.2]], "symbols": "Sb Sb Sb Sb Te Sb Te Sb Te Sb Sb Sb Sb Te Sb Te Sb Te Sb Sb Sb Sb Te Sb Te Sb Te Sb Sb Sb Sb Te Sb Te Sb Te Sb Sb Sb Sb Te Sb Te Sb Te Sb Sb Sb Sb Te Sb Te Sb Te Sb Sb Sb Sb Te Sb Te Sb Te Tl Sr Tl Sr Tl Sr Tl Sr Tl Sr Tl Sr Tl Sr Tl Sr Tl Sr Tl Sr Tl Sr Tl Sr Tl Sr Tl Sr Tl Sr Tl Sr Tl Sr Tl Sr Tl Sr Tl Sr", "substrate_atoms": 63, "positions_from_the_learned_potential_A": [[-6.47, -3.73, 7.57], [-6.47, -1.24, 9.09], [-4.32, -2.49, 11.39], [-6.47, -3.74, 12.9], [-6.47, -1.25, 15.45], [-4.32, -2.49, 17.15], [-6.48, -3.74, 19.03], [-6.19, -1.35, 21.06], [-4.32, -2.73, 22.85], [-8.63, 0.0, 7.57], [-8.63, 2.5, 9.09], [-6.48, 1.24, 11.39], [-8.63, 0.0, 12.9], [-8.63, 2.49, 15.45], [-6.47, 1.25, 17.15], [-8.68, 0.05, 19.25], [-10.09, 1.4, 21.93], [-5.74, 1.05, 22.73], [-4.31, 0.0, 7.57], [-4.31, 2.5, 9.09], [-2.16, 1.24, 11.39], [-4.32, 0.0, 12.9], [-4.32, 2.49, 15.45], [-2.16, 1.25, 17.15], [-4.34, -0.06, 19.13], [-4.07, 2.52, 20.98], [-1.46, 2.78, 24.51], [-6.47, 3.74, 7.57], [-6.47, 6.24, 9.09], [-4.32, 4.98, 11.39], [-6.47, 3.74, 12.9], [-6.47, 6.23, 15.45], [-4.32, 4.98, 17.15], [-6.54, 3.74, 19.02], [-6.7, 5.95, 21.03], [-4.77, 4.68, 22.88], [-10.78, 3.74, 7.57], [-8.63, -4.98, 9.09], [-8.64, 4.98, 11.39], [0.0, 0.0, 12.9], [-8.63, -4.98, 15.45], [-8.63, 4.98, 17.15], [-0.04, 0.09, 19.03], [-1.23, 1.88, 21.68], [-8.8, 4.91, 22.66], [-2.15, 3.74, 7.57], [-2.15, 6.24, 9.09], [-8.64, -2.49, 11.39], [-2.16, 3.74, 12.9], [-2.16, 6.23, 15.45], [-8.63, -2.49, 17.15], [-2.13, 3.74, 18.85], [-2.18, 6.26, 20.8], [-7.74, -0.84, 24.75], [-4.31, 7.48, 7.57], [-2.15, -1.24, 9.09], [-2.16, 8.72, 11.39], [-4.32, 7.48, 12.9], [-2.16, -1.25, 15.45], [-2.16, 8.72, 17.15], [-4.32, 7.43, 19.16], [-1.76, -1.06, 21.01], [-2.69, 9.33, 24.66], [-3.83, 5.62, 35.63], [-2.76, 8.73, 34.82], [-9.23, -1.24, 33.87], [-3.85, 5.61, 32.32], [-2.77, 8.73, 31.16], [-9.25, -1.24, 30.35], [-3.96, 5.54, 28.59], [-2.7, 8.64, 27.79], [-9.18, -1.39, 27.27], [-2.24, 6.06, 24.23], [-2.75, 0.01, 35.63], [-1.68, 3.12, 34.82], [-8.15, -6.85, 33.87], [-2.77, 0.0, 32.32], [-1.69, 3.12, 31.16], [-8.18, -6.84, 30.11], [-2.75, -0.1, 28.57], [-1.74, 3.01, 27.72], [-8.15, -6.88, 26.66], [-3.18, -0.01, 24.46], [-8.15, 1.88, 35.63], [-7.07, 4.99, 34.82], [-4.92, 2.5, 33.87], [-8.16, 1.87, 32.32], [-7.08, 4.99, 31.16], [-4.91, 2.48, 30.11], [-8.11, 1.89, 28.75], [-7.14, 5.04, 27.72], [-4.98, 2.66, 26.62], [-8.0, 2.42, 24.56], [-7.07, -3.73, 35.63], [-6.0, -0.62, 34.82], [-3.84, -3.11, 33.87], [-7.08, -3.73, 32.32], [-6.0, -0.62, 31.16], [-3.85, -3.11, 30.11], [-7.09, -3.62, 28.71], [-6.0, -0.52, 27.58], [-3.81, -3.07, 26.69], [-6.83, -3.89, 24.78]], "relaxed_positions_A": [[-6.47, -3.73, 7.57], [-6.47, -1.24, 9.09], [-4.32, -2.49, 11.39], [-6.47, -3.74, 12.9], [-6.47, -1.25, 15.45], [-4.32, -2.49, 17.15], [-6.47, -3.74, 19.06], [-6.17, -1.34, 21.09], [-4.29, -2.73, 22.8], [-8.63, 0.0, 7.57], [-8.63, 2.5, 9.09], [-6.48, 1.24, 11.39], [-8.63, 0.0, 12.9], [-8.63, 2.49, 15.45], [-6.47, 1.25, 17.15], [-8.66, 0.15, 19.29], [-10.02, 1.43, 21.96], [-5.65, 1.03, 22.8], [-4.31, 0.0, 7.57], [-4.31, 2.5, 9.09], [-2.16, 1.24, 11.39], [-4.32, 0.0, 12.9], [-4.32, 2.49, 15.45], [-2.16, 1.25, 17.15], [-4.33, -0.06, 19.15], [-4.06, 2.56, 21.02], [-1.42, 2.72, 24.57], [-6.47, 3.74, 7.57], [-6.47, 6.24, 9.09], [-4.32, 4.98, 11.39], [-6.47, 3.74, 12.9], [-6.47, 6.23, 15.45], [-4.32, 4.98, 17.15], [-6.55, 3.73, 18.99], [-6.67, 5.96, 21.03], [-4.73, 4.72, 22.88], [-10.78, 3.74, 7.57], [-8.63, -4.98, 9.09], [-8.64, 4.98, 11.39], [0.0, 0.0, 12.9], [-8.63, -4.98, 15.45], [-8.63, 4.98, 17.15], [-0.02, 0.1, 19.02], [-1.24, 1.94, 21.72], [-8.77, 4.92, 22.62], [-2.15, 3.74, 7.57], [-2.15, 6.24, 9.09], [-8.64, -2.49, 11.39], [-2.16, 3.74, 12.9], [-2.16, 6.23, 15.45], [-8.63, -2.49, 17.15], [-2.1, 3.74, 18.87], [-2.13, 6.31, 20.76], [-7.67, -0.86, 24.81], [-4.31, 7.48, 7.57], [-2.15, -1.24, 9.09], [-2.16, 8.72, 11.39], [-4.32, 7.48, 12.9], [-2.16, -1.25, 15.45], [-2.16, 8.72, 17.15], [-4.3, 7.45, 19.15], [-1.67, -1.0, 21.06], [-2.64, 9.31, 24.68], [-3.85, 5.57, 35.67], [-2.77, 8.68, 34.87], [-9.25, -1.28, 33.91], [-3.86, 5.57, 32.36], [-2.78, 8.68, 31.21], [-9.27, -1.29, 30.4], [-4.03, 5.54, 28.68], [-2.75, 8.64, 27.82], [-9.18, -1.3, 27.31], [-2.17, 6.05, 24.21], [-2.77, -0.03, 35.67], [-1.69, 3.08, 34.87], [-8.17, -6.89, 33.91], [-2.78, -0.04, 32.36], [-1.7, 3.08, 31.21], [-8.22, -6.89, 30.16], [-2.78, -0.07, 28.58], [-1.76, 3.08, 27.77], [-8.14, -6.85, 26.72], [-3.18, -0.07, 24.61], [-8.16, 1.84, 35.67], [-7.09, 4.95, 34.87], [-4.93, 2.45, 33.91], [-8.18, 1.83, 32.36], [-7.1, 4.95, 31.21], [-4.92, 2.44, 30.16], [-8.16, 1.79, 28.82], [-7.17, 4.98, 27.82], [-5.01, 2.63, 26.7], [-7.95, 2.44, 24.58], [-7.08, -3.77, 35.67], [-6.01, -0.66, 34.87], [-3.85, -3.15, 33.91], [-7.1, -3.78, 32.36], [-6.02, -0.66, 31.21], [-3.85, -3.13, 30.18], [-7.13, -3.67, 28.74], [-6.0, -0.57, 27.67], [-3.84, -3.16, 26.77], [-6.76, -3.93, 24.78]], "largest_force_eV_per_A": 0.026}, "notes_on_the_results": {"warnings": ["Sb₂Te has few states at its Fermi level, which its faces, strain or doping can therefore move, and it's calculated without spin–orbit coupling. On this k-mesh its slab shows a gap of 0.12 eV, within which that level is unsure, and the standard errors allow half of it.", "The joined cell has rearranged, moving an atom of Te in Sb₂Te by 2.8 Å and an atom of Sr in SrTl by 2.1 Å, and another search could end elsewhere.", "The crystals have begun to react or mix, and the values include that. These atoms have lost at least half of their shortest bonds to their own crystal, and are bonded to the other: 2 Te of Sb₂Te (from Sb to Sr), 1 Te of Sb₂Te (from Sb to Tl) and 1 Sr of SrTl (from Tl to Te)."]}, "run_times": ["structure search with the learned potential PET-MAD and D3 (103 atoms): 408 s on 16 vCPUs (AMD EPYC).", "r²SCAN+rVV10 relaxation of a slab in our DFT code, 7 runs (40 to 103 atoms): 36 to 995 s each on 16 vCPUs (AMD EPYC).", "r²SCAN+rVV10 single point of a slab in our DFT code, 3 runs (103 atoms): 328 to 576 s each on 60 vCPUs (Intel Xeon).", "r²SCAN+rVV10 single point of a slab in our DFT code, 4 runs (40 to 63 atoms): 87 to 628 s each on 16 vCPUs (AMD EPYC)."]}